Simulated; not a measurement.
{"formula": "Sc2MgNbC", "space_group": "P4/mmm", "property": "orbital make-up of the electronic states", "method": {"name": "r²SCAN, with Löwdin's projections of the states", "program": "our DFT code", "known_error": "In our tests on 61 crystals, our DFT code and VASP agreed within 0.05 eV on a centre and 1 point on a share nine times in ten, but another choice of orbitals often changes a share by 10 to 60% of itself, and typically moves a centre by 0.1 eV, or by 0.3 for an early metal's d and 0.7 for a metal's p."}, "notes": ["Our DFT code projects the states on free atoms' orbitals, made orthogonal by Löwdin's method, and our own script averages over energy, so counts and shares are approximate.", "A shell's centre is the mean energy of the middle 80% of its filled states, over all its element's atoms, and its marks are the means around their 10% and 90% points. Its count includes its share of the bonds, so a formally empty shell has one too.", "Energies are from the Fermi level, and states are counted down to −17 eV. A shell may have gaps between its marks, so its centre is a mean and needn't be a level. Weight in a distant band can pull a mark far out, and the centre too.", "Densities of states are of both spins, and are converged to about 5%, except beside narrow peaks and in dips. Those at the Fermi level are averaged over about 0.1 eV, so beside a steep edge they take in its tail.", "The rest of the states lies in shells that aren't named, such as most elements' outer s, or in no orbital, as between the atoms. Most metals' empty p shells aren't projected on, so their neighbours' counts and shares take in part of that weight.", "The d shell of Sc is wide enough to take in part of the neighbours' states, so its weight in the filled states and at the Fermi level can be too high."], "values": {"filled_shells": {"Sc 3d": {"electrons_per_atom": 1.9, "centre_eV": -1.54, "lower_mark_eV": -5.0, "upper_mark_eV": -0.3}, "Nb 4d": {"electrons_per_atom": 4.4, "centre_eV": -1.66, "lower_mark_eV": -4.6, "upper_mark_eV": -0.4}, "C 2p": {"electrons_per_atom": 3.5, "centre_eV": -2.97, "lower_mark_eV": -4.4, "upper_mark_eV": -1.4}}, "states_at_the_fermi_level_per_eV_per_atom": 0.5, "mean_states_per_eV_per_atom_in_ranges_from_the_fermi_level": {"−1.5 to 0 eV": 0.83, "−0.3 to 0 eV": 0.56, "0 to 0.3 eV": 0.49, "0 to 1.5 eV": 0.61}, "shares_at_the_fermi_level_percent": {"Sc 3d": 48, "Nb 4d": 38, "C 2p": 5, "the rest": 10}, "states_at_the_fermi_level_per_eV_per_atom_of_its_element": {"Sc 3d": 0.59, "Nb 4d": 0.95, "C 2p": 0.12}}, "structure": {"cell": {"a": 4.539, "c": 4.403}, "sites": [["Sc", "2e", 0, 0.5, 0.5], ["Mg", "1a", 0, 0, 0], ["Nb", "1c", 0.5, 0.5, 0], ["C", "1d", 0.5, 0.5, 0.5]], "relaxed_in": "r²SCAN", "starting_structure": "a calculated one from the Alexandria database"}, "ground_state": {"method": "r²SCAN", "program": "our DFT code", "energy_above_hull_meV_per_atom": 93, "magnetic_order": "none"}, "notes_on_the_results": {"notes": ["Within 1.5 eV of the Fermi level the density of states, per eV and atom and averaged over about 0.1 eV, is highest (1.44) at −0.85 eV. It stays above half of that from −0.97 to −0.28 eV. Within 1.5 eV of the Fermi level it is lowest (0.40) at +0.90 eV."]}, "run_times": {"this_property": ["Our DFT code, r²SCAN single point with density of states (5 atoms, 8×8×8 k-mesh, 15×15×15 k-mesh for the density of states): 35 s on 4 vCPUs (Intel Xeon)."]}}